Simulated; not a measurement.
{"material": "amorphous SiO₂/largely crystalline HfO₂ with an oxide layer of 50% B and 50% Mg", "family": "dipole layers between amorphous silica and largely crystalline hafnia", "design": {"dopant": "Mg", "codopant": "B", "share": 50}, "added_cations_1e14_per_cm2": {"B": 3.63, "Mg": 3.63}, "method": "Learned potentials made this structure. NEP89 quenched the two films, and PET-MAD relaxed them, and then, with every mass set to 25 u, melted the middle of the stack at 5000 K, held it at 3200 K for 4.5 ps, cooled it to 1400 K in 9 ps and then to 100 K, and relaxed it. r²SCAN at 500 eV (PAW, Γ point, dipole correction) then relaxed it for up to 12 steps, towards 0.12 eV/Å. Atoms tagged 0 stayed where the potentials put them, and those tagged 2 moved as one body. The undoped stacks' and crystalline oxides' values were calculated beforehand in the DFT code, with the same PAW files. A threshold shift is the vacuum step of a blank, which is the same stack with a layer of HfO₂, less this stack's.", "check_against_measurements": "This method missed its check: for six elements, differences between mean shifts were 0.32 V off, where 0.25 was allowed and predicting no change gives 0.44. That supports a large change's direction, and not its size. The other quantities are unchecked.", "limits": "There is no silicon channel, gate metal or fixed charge, and the layer was put at the interface by hand. The potentials have no explicit long-range electrostatics. PET-MAD's energies favour large dipoles more than r²SCAN's do, so it probably exaggerates differences between layers. The slab's free faces can set its gap. The melt's height is fixed by an assumed volume for each oxide, which the added thickness mostly repeats.", "note": "This is one small glass. Its step scatters from glass to glass by 0.6 to 1.2 V, depending on the layer, so only the mean of many is a prediction. A state's shares are as the DFT code divides it among the atoms, and another division would give other shares.", "zero_of_the_shifts": "The blank only adds HfO₂ to HfO₂, which should shift nothing, yet its vacuum step lies 0.26 ± 0.05 V from that of the stack with no layer, for an unknown cause. So the zero of these shifts is unsure by about that much, and those from the blank were mostly more negative than the measured ones. This layer's mean shift is negative from the blank and positive from the stack with no layer, so the calculation doesn't show which way it moves a threshold.", "threshold_shift_of_all_cells_V": {"mean": -0.23, "standard_error": 0.079, "cells": 127, "mean_from_the_stack_with_no_layer": 0.039}, "r2SCAN": {"vacuum_step_hafnia_less_silica_eV": -0.776, "slab_gap_eV": 4.206, "highest_filled_state_shares": {"Si": 0.0, "O": 0.96, "Hf": 0.04, "B": 0.0, "Mg": 0.0}, "lowest_empty_state_shares": {"Si": 0.01, "O": 0.42, "Hf": 0.55, "B": 0.0, "Mg": 0.01}, "threshold_shift_V": -1.065, "largest_force_left_eV_per_angstrom": 0.085, "dopants": {"B": {"effective_coordination_number": 2.93, "oxygen_bond_angstrom": 1.367, "share_of_its_oxygens_on_Si": 0.36, "share_of_its_oxygens_on_Hf": 0.55}, "Mg": {"effective_coordination_number": 4.14, "oxygen_bond_angstrom": 2.034, "share_of_its_oxygens_on_Si": 0.75, "share_of_its_oxygens_on_Hf": 0.56}}, "Si_O_Si_bridges": 37, "oxygens_on_one_Si": 22, "O_O_bonds": 0}, "structure_from_the_learned_potentials": {"cell_angstrom": [10.5, 10.5, 28.0], "elements": "Si O O O O Si Si O O O Si O Si O O Si Si O Si Si O O O O O O O Si O O Si O O O O O O O Si O Si Si O O Si O Si O O O O Si O O O O Si O O O Si O O Si O O Si O O Si Si Si O O O O Hf O O Hf Hf O O O O O Hf O O O O O Hf O O O Hf O O O O O O Hf O O Hf Hf Hf O O O O O Hf O O Hf Hf Hf O O Hf O O Hf O O O O Hf Hf O O Hf O Hf O Hf Hf O Hf Hf O O B Mg O Mg B O B Mg O Mg B O O O O O O", "tags": "111110100100100011010101010011010011110010011010100100100001111001011011112111211211121112121122212211112122121221111112222221212122112222122222111111111111111111", "positions_angstrom": [[8.945, 4.353, 11.406], [4.722, 8.135, 12.179], [1.789, 6.639, 16.424], [5.756, 7.333, 15.133], [0.161, 5.543, 19.145], [1.683, 9.349, 5.74], [9.21, 6.829, 9.461], [3.358, 4.165, 8.336], [4.925, 0.256, 5.497], [8.819, 8.207, 10.222], [9.61, 0.079, 5.924], [5.833, 0.377, 7.964], [2.224, 3.064, 10.743], [0.012, 7.313, 8.616], [5.95, 8.423, 5.168], [5.747, 9.278, 8.234], [8.241, 1.851, 9.829], [1.537, 4.276, 9.904], [7.364, 8.308, 6.012], [5.98, 1.548, 11.873], [2.105, 6.207, 7.583], [9.706, 4.384, 12.848], [8.967, 1.576, 5.746], [7.879, 9.425, 12.255], [4.511, 8.769, 7.289], [5.183, 9.014, 9.735], [7.072, 8.589, 7.595], [4.584, 9.181, 5.695], [8.789, 0.357, 10.126], [1.439, 1.756, 11.475], [1.116, 0.447, 8.045], [4.896, 2.716, 12.106], [8.209, 4.13, 6.436], [3.106, 8.949, 5.017], [4.463, 5.322, 15.371], [2.266, 6.252, 13.846], [6.779, 1.899, 10.516], [5.184, 0.175, 11.671], [8.014, 2.541, 6.668], [8.266, 6.064, 8.337], [9.022, 9.574, 11.109], [0.682, 6.831, 7.212], [0.907, 7.991, 6.133], [0.064, 9.862, 11.711], [4.412, 9.375, 11.152], [1.533, 2.036, 8.03], [9.436, 8.137, 15.413], [8.243, 2.182, 8.24], [9.39, 5.705, 10.615], [2.145, 10.183, 7.052], [6.48, 2.259, 6.26], [1.404, 0.099, 11.087], [10.131, 0.107, 7.482], [10.202, 5.732, 6.556], [7.294, 4.418, 11.662], [7.892, 6.78, 5.843], [8.597, 5.654, 6.787], [3.987, 2.076, 7.07], [8.492, 9.428, 5.605], [7.252, 4.931, 14.947], [2.153, 1.526, 15.238], [3.231, 6.386, 10.078], [9.163, 2.987, 10.564], [5.31, 1.259, 6.701], [0.48, 10.253, 5.046], [3.319, 2.197, 9.842], [3.064, 2.584, 8.268], [1.21, 10.401, 9.514], [2.807, 9.77, 11.341], [2.675, 5.5, 8.903], [1.183, 6.079, 15.021], [6.025, 5.782, 15.559], [0.62, 1.522, 14.608], [5.626, 2.71, 16.354], [2.115, 9.338, 21.169], [2.629, 2.985, 14.77], [7.475, 9.543, 17.607], [6.29, 5.449, 17.152], [9.113, 9.338, 21.168], [6.261, 1.099, 15.195], [3.638, 7.191, 15.924], [3.865, 9.011, 22.982], [3.882, 0.284, 19.293], [10.276, 6.86, 14.753], [0.448, 0.275, 19.339], [2.11, 1.365, 20.968], [0.487, 4.299, 17.576], [0.651, 2.801, 18.985], [4.075, 5.144, 19.259], [5.614, 4.086, 21.168], [7.406, 2.6, 18.492], [9.115, 4.089, 21.171], [5.649, 6.512, 18.837], [7.693, 10.185, 15.549], [3.864, 1.318, 22.922], [0.363, 6.571, 22.933], [3.866, 10.45, 21.451], [7.39, 5.403, 19.389], [7.364, 6.569, 22.927], [2.115, 4.089, 21.166], [8.997, 7.941, 17.004], [7.28, 0.16, 19.328], [3.912, 2.777, 18.855], [5.612, 1.429, 18.796], [0.367, 3.76, 22.981], [8.17, 7.8, 14.459], [5.614, 7.865, 22.558], [0.363, 10.452, 21.452], [7.666, 3.653, 16.755], [7.363, 3.76, 22.983], [9.662, 2.695, 17.047], [0.363, 9.013, 22.981], [9.112, 1.366, 20.971], [5.301, 9.854, 14.359], [6.555, 8.423, 13.397], [5.032, 5.114, 12.222], [2.05, 1.265, 16.839], [9.383, 1.663, 18.914], [8.898, 6.515, 18.712], [9.113, 7.866, 22.559], [9.115, 6.617, 20.974], [3.865, 6.569, 22.93], [5.613, 2.614, 22.558], [5.612, 1.364, 20.972], [0.364, 1.319, 22.924], [2.147, 1.28, 18.868], [7.362, 9.011, 22.982], [2.965, 3.986, 11.95], [5.612, 6.612, 20.974], [2.63, 4.228, 17.569], [9.114, 2.614, 22.557], [2.113, 7.866, 22.562], [9.049, 5.137, 17.238], [7.168, 7.892, 18.738], [0.364, 5.204, 21.459], [5.615, 9.336, 21.166], [3.865, 5.203, 21.457], [7.365, 1.318, 22.929], [9.481, 0.834, 15.68], [7.365, 5.201, 21.456], [2.113, 6.617, 20.977], [2.114, 2.614, 22.554], [7.365, 10.452, 21.455], [3.864, 3.76, 22.982], [6.717, 1.469, 13.282], [6.44, 5.354, 12.155], [8.638, 5.878, 13.861], [5.819, 0.184, 17.2], [3.38, 6.461, 12.059], [4.338, 3.9, 12.103], [3.403, 0.641, 14.638], [3.519, 4.08, 18.604], [0.79, 3.424, 13.824], [9.152, 0.206, 17.557], [3.88, 3.64, 16.044], [3.942, 9.883, 14.625], [0.644, 4.583, 15.424], [3.219, 8.815, 14.929], [10.216, 9.511, 15.211], [4.452, 7.544, 17.651], [7.989, 2.205, 15.354], [6.944, 6.51, 12.636]]}, "structure_after_r2SCAN": {"cell_angstrom": [10.5, 10.5, 28.0], "elements": "Si O O O O Si Si O O O Si O Si O O Si Si O Si Si O O O O O O O Si O O Si O O O O O O O Si O Si Si O O Si O Si O O O O Si O O O O Si O O O Si O O Si O O Si O O Si Si Si O O O O Hf O O Hf Hf O O O O O Hf O O O O O Hf O O O Hf O O O O O O Hf O O Hf Hf Hf O O O O O Hf O O Hf Hf Hf O O Hf O O Hf O O O O Hf Hf O O Hf O Hf O Hf Hf O Hf Hf O O B Mg O Mg B O B Mg O Mg B O O O O O O", "tags": "111110100100100011010101010011010011110010011010100100100001111001011011112111211211121112121122212211112122121221111112222221212122112222122222111111111111111111", "positions_angstrom": [[9.129, 4.309, 11.373], [4.906, 8.205, 12.187], [2.223, 6.618, 16.324], [6.267, 7.342, 15.067], [0.885, 5.673, 18.924], [1.683, 9.349, 5.74], [9.214, 6.833, 9.456], [3.358, 4.165, 8.336], [4.925, 0.256, 5.497], [8.862, 8.215, 10.229], [9.61, 0.079, 5.924], [5.833, 0.377, 7.964], [2.282, 3.076, 10.717], [0.012, 7.313, 8.616], [5.95, 8.423, 5.168], [5.747, 9.278, 8.234], [8.348, 1.847, 9.804], [1.578, 4.303, 9.916], [7.364, 8.308, 6.012], [6.12, 1.603, 11.854], [2.105, 6.207, 7.583], [10.045, 4.365, 12.71], [8.967, 1.576, 5.746], [8.031, 9.561, 12.204], [4.511, 8.769, 7.289], [5.237, 9.032, 9.744], [7.072, 8.589, 7.595], [4.584, 9.181, 5.695], [8.941, 0.369, 10.053], [1.508, 1.776, 11.448], [1.116, 0.447, 8.045], [4.944, 2.689, 12.008], [8.209, 4.13, 6.436], [3.106, 8.949, 5.017], [5.034, 5.304, 15.334], [2.831, 6.386, 13.766], [6.892, 1.908, 10.477], [5.368, 0.204, 11.694], [8.014, 2.541, 6.668], [8.266, 6.064, 8.337], [9.156, 9.607, 11.055], [0.682, 6.831, 7.212], [0.907, 7.991, 6.133], [0.189, 9.853, 11.677], [4.55, 9.442, 11.184], [1.533, 2.036, 8.03], [9.948, 8.228, 15.1], [8.243, 2.182, 8.24], [9.441, 5.71, 10.595], [2.145, 10.183, 7.052], [6.48, 2.259, 6.26], [1.52, 0.112, 11.076], [10.131, 0.107, 7.482], [10.202, 5.732, 6.556], [7.485, 4.336, 11.717], [7.892, 6.78, 5.843], [8.597, 5.654, 6.787], [3.987, 2.076, 7.07], [8.492, 9.428, 5.605], [7.787, 4.962, 14.788], [2.796, 1.61, 15.024], [3.304, 6.38, 10.045], [9.31, 2.97, 10.492], [5.31, 1.259, 6.701], [0.48, 10.253, 5.046], [3.366, 2.206, 9.826], [3.064, 2.584, 8.268], [1.313, 10.401, 9.505], [2.945, 9.834, 11.344], [2.675, 5.5, 8.903], [1.685, 6.149, 14.854], [6.58, 5.794, 15.46], [1.264, 1.624, 14.426], [6.255, 2.686, 16.379], [2.901, 9.505, 20.96], [3.326, 3.053, 14.585], [8.218, 9.655, 17.438], [6.963, 5.497, 17.025], [9.9, 9.505, 20.959], [6.872, 1.136, 15.123], [4.147, 7.149, 15.916], [4.651, 9.179, 22.773], [4.645, 0.438, 19.087], [10.79, 6.914, 14.505], [1.208, 0.405, 19.128], [2.897, 1.532, 20.759], [1.208, 4.445, 17.355], [1.386, 2.928, 18.741], [4.828, 5.267, 19.09], [6.4, 4.253, 20.959], [8.166, 2.741, 18.313], [9.901, 4.257, 20.962], [6.389, 6.635, 18.666], [8.33, 10.245, 15.382], [4.65, 1.486, 22.713], [1.149, 6.738, 22.724], [4.652, 10.618, 21.242], [8.167, 5.548, 19.184], [8.151, 6.737, 22.718], [2.902, 4.257, 20.957], [9.623, 8.055, 16.715], [8.103, 0.329, 19.114], [4.619, 2.919, 18.675], [6.344, 1.585, 18.562], [1.153, 3.927, 22.772], [8.656, 7.83, 14.18], [6.4, 8.033, 22.349], [1.149, 10.62, 21.243], [8.406, 3.753, 16.582], [8.149, 3.927, 22.774], [10.351, 2.816, 16.824], [1.15, 9.181, 22.772], [9.898, 1.533, 20.762], [5.837, 9.87, 14.362], [6.863, 8.383, 13.312], [5.178, 5.067, 12.153], [2.823, 1.406, 16.635], [10.125, 1.761, 18.685], [9.642, 6.643, 18.483], [9.9, 8.033, 22.35], [9.902, 6.784, 20.765], [4.652, 6.737, 22.721], [6.4, 2.781, 22.348], [6.398, 1.532, 20.762], [1.15, 1.487, 22.715], [2.895, 1.412, 18.674], [8.148, 9.178, 22.773], [3.018, 3.955, 11.97], [6.398, 6.78, 20.765], [3.332, 4.395, 17.428], [9.9, 2.782, 22.348], [2.899, 8.034, 22.353], [9.756, 5.272, 17.007], [7.889, 8.013, 18.539], [1.151, 5.372, 21.25], [6.401, 9.503, 20.957], [4.651, 5.371, 21.248], [8.151, 1.486, 22.72], [10.116, 0.906, 15.434], [8.151, 5.369, 21.247], [2.899, 6.784, 20.768], [2.9, 2.782, 22.345], [8.152, 10.62, 21.246], [4.65, 3.928, 22.773], [6.926, 1.662, 13.216], [6.611, 5.294, 12.122], [9.131, 5.91, 13.686], [6.521, 0.212, 17.083], [3.699, 6.571, 11.972], [4.428, 3.882, 12.089], [3.88, 0.606, 14.345], [4.23, 4.222, 18.454], [1.435, 3.498, 13.578], [9.93, 0.294, 17.31], [4.51, 3.587, 15.982], [4.47, 9.902, 14.598], [1.22, 4.621, 15.158], [3.788, 8.868, 15.084], [10.756, 9.582, 14.838], [5.046, 7.57, 17.56], [8.594, 2.255, 15.175], [7.086, 6.49, 12.516]]}, "run_times": ["melt and quench of 2 cells with the learned potential PET-MAD, 64 runs (162 atoms): 2,674 to 4,575 s each on 4 vCPUs (AMD EPYC, Intel Xeon).", "r²SCAN relaxation, 128 runs (162 atoms): 99 to 1,332 s each on 16 vCPUs (AMD EPYC, Intel Xeon).", "HSE06 single point, 4 runs (162 atoms): 365 to 832 s each on 16 vCPUs (AMD EPYC, Intel Xeon)."]}